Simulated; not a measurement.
{"formula": "Rb2K2P3", "space_group": "Cmcm", "property": "band gap", "method": {"name": "HSE06, without phonons or spin–orbit coupling", "program": "dft", "known_error": "We have no test on such magnets, and in our tests on 44 magnetic insulators of 3d metals HSE06 missed the measured gap by 0.7 eV on average."}, "notes": ["Whether the gap is direct is judged in the zone of the magnetic cell, which is twice as large as the crystal's primitive cell and folds its bands.", "The remaining notes are on the crystal's structure and ground state.", "r²SCAN+rVV10 can choose the wrong magnetic order, or give one to a crystal that really has none."], "values": {"band_gap_eV": 0.71, "gap_type": "direct", "least_direct_gap_eV": 0.71, "sizes_of_the_largest_moments_within_atomic_spheres_μB": {"P": 0.14}}, "structure": {"cell": {"a": 5.017, "b": 11.744, "c": 14.953}, "sites": [["Rb", "8f", 0, 0.3033, 0.1108], ["K", "4a", 0, 0, 0], ["K", "4c", 0, 0.0138, 0.25], ["P", "4c", 0, 0.7016, 0.25], ["P", "8f", 0, 0.3945, 0.6253]], "relaxed_in": "r²SCAN+rVV10", "starting_structure": "a calculated one, made by putting other elements into a structure from the Materials Project or the Crystallography Open Database and relaxing it with the learned potential PET-OMat"}, "ground_state": {"method": "r²SCAN+rVV10", "program": "dft", "energy_above_hull_meV_per_atom": 7, "band_gap_eV": 0.28, "magnetic_order": "antiferromagnetic"}, "run_times": {"this_property": ["HSE06 single point with band energies, 2 runs (28 atoms, 8 k-points, spin-polarised): 50 s (bands at 5 k-points) and 51 s (bands at 6 k-points) on 32 vCPUs (Intel Xeon)."]}}